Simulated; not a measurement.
{"formula": "Ni2HfGa", "space_group": "P6_3/mmc", "property": "orbital make-up of the electronic states", "method": {"name": "r²SCAN, with Löwdin's projections of the states", "program": "our DFT code", "known_error": "In our tests on 61 crystals, our DFT code and VASP agreed within 0.05 eV on a centre and 1 point on a share nine times in ten, but another choice of orbitals often changes a share by 10 to 60% of itself, and typically moves a centre by 0.1 eV, or by 0.3 for an early metal's d and 0.7 for a metal's p."}, "notes": ["Our DFT code projects the states on free atoms' orbitals, made orthogonal by Löwdin's method, and our own script averages over energy, so counts and shares are approximate.", "A shell's centre is the mean energy of the middle 80% of its filled states, over all its element's atoms, and its marks are the means around their 10% and 90% points. Its count includes its share of the bonds, so a formally empty shell has one too.", "Energies are from the Fermi level, and states are counted down to −12 eV, or −17 for Hf 5d, Ga 4s and Ga 4p. A shell may have gaps between its marks, so its centre is a mean and needn't be a level. Weight in a distant band can pull a mark far out, and the centre too.", "Densities of states are of both spins, and are converged to about 5%, except beside narrow peaks and in dips. Those at the Fermi level are averaged over about 0.1 eV, so beside a steep edge they take in its tail.", "The rest of the states lies in shells that aren't named, such as most elements' outer s, or in no orbital, as between the atoms. Most metals' empty p shells aren't projected on, so their neighbours' counts and shares take in part of that weight.", "These states are calculated without spin–orbit coupling, which would split Hf 5d."], "values": {"filled_shells": {"Ni 3d": {"electrons_per_atom": 8.8, "centre_eV": -2.12, "lower_mark_eV": -3.5, "upper_mark_eV": -1.0}, "Hf 5d": {"electrons_per_atom": 3.0, "centre_eV": -2.57, "lower_mark_eV": -5.9, "upper_mark_eV": -0.4}, "Ga 4s": {"electrons_per_atom": 1.2, "centre_eV": -7.3, "lower_mark_eV": -9.0, "upper_mark_eV": -3.0}, "Ga 4p": {"electrons_per_atom": 2.6, "centre_eV": -3.25, "lower_mark_eV": -6.0, "upper_mark_eV": -0.4}}, "states_at_the_fermi_level_per_eV_per_atom": 0.56, "mean_states_per_eV_per_atom_in_ranges_from_the_fermi_level": {"−1.5 to 0 eV": 1.08, "−0.3 to 0 eV": 0.7, "0 to 0.3 eV": 0.36, "0 to 1.5 eV": 0.43}, "shares_at_the_fermi_level_percent": {"Ni 3d": 33, "Hf 5d": 30, "Ga 4p": 24, "Ga 4s": 1, "the rest": 12}, "states_at_the_fermi_level_per_eV_per_atom_of_its_element": {"Ni 3d": 0.37, "Hf 5d": 0.68, "Ga 4s": 0.022, "Ga 4p": 0.53}}, "structure": {"cell": {"a": 4.038, "c": 7.996}, "sites": [["Ni", "4f", "1/3", "2/3", 0.5853], ["Hf", "2c", "1/3", "2/3", 0.25], ["Ga", "2a", 0, 0, 0]], "relaxed_in": "r²SCAN", "starting_structure": "a calculated one from the Alexandria database"}, "ground_state": {"method": "r²SCAN", "program": "our DFT code", "energy_above_hull_meV_per_atom": 0, "magnetic_order": "none"}, "notes_on_the_results": {"notes": ["Within 1.5 eV of the Fermi level the density of states, per eV and atom and averaged over about 0.1 eV, is highest (2.43) at the lower end of that range. Within 1.5 eV of the Fermi level it is lowest (0.21) at the upper end of that range."]}, "run_times": {"this_property": ["Our DFT code, r²SCAN single point with density of states (8 atoms, 500 k-points, 3,249-point k-mesh for the density of states): 50 s on 4 vCPUs (AMD EPYC)."]}}